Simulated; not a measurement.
{"formula": "Ba2InTiSe5", "space_group": "Cmc2_1", "property": "relaxed structure and formation energy", "method": {"name": "r²SCAN+rVV10", "program": "dft"}, "notes": ["The hull is built from a list of measured and predicted phases of these elements, in the same method. Most of those were relaxed by a learned potential and then loosely by DFT, which in a few left the potential's cell as it was.", "In our tests the cohesive energies of 22 transition metals missed by 0.4 eV per atom on average, and a compound carries its elements' errors in proportion.", "A label such as Ba1 counts that element's sites, in the structure's order.", "The formation energy is relative to bcc Ba, fcc In, ω-Ti (lower in r²SCAN+rVV10 than its usual form) and trigonal Se.", "Our list of phases has no other structure of this formula, so none was compared.", "Without a U, the gap in r²SCAN+rVV10 of a compound with moments on an open d shell can be several times too narrow.", "r²SCAN+rVV10 can choose the wrong magnetic order, or give one to a crystal that really has none."], "caution": "Some of these results are doubtful; see the notes after them.", "values": {"formation_energy_eV_per_atom": -1.649, "energy_above_hull_meV_per_atom": 31, "cohesive_energy_eV_per_atom": 4.48, "band_gap_eV": 0.77, "gap_is_direct": false, "least_direct_gap_eV": 0.86, "density_g_per_cm3": 5.45, "volume_Å3_per_atom": 28.16, "magnetic_order": "antiferromagnetic", "kind_of_order_is_decided_in_this_method": false, "net_moment_μB_per_formula_unit": 0.0, "dimensions_of_bonding": 3, "is_polar": true, "nearest_neighbours_Å": {"Ti–Se": 2.47, "In–Se": 2.52, "Ba–Se": 3.21}, "neighbours": {"Ba1": "8 Se at 3.21 to 3.68 Å", "Ba2": "8 Se at 3.25 to 3.59 Å", "In": "4 Se (1 at 2.52, 2 at 2.58 and 1 at 2.65 Å) [InSe₄, with angles of 98, 100, 109 and 122°]", "Ti": "6 Se at 2.47 to 2.98 Å [TiSe₆ octahedron, uneven bonds, angles 79 to 104°]", "Se1": "2 In at 2.58 Å (109° apart), 1 Ti at 2.98 Å and 2 Ba at 3.59 and 3.68 Å", "Se2": "2 Ti at 2.65 Å (104° apart) and 3 Ba (1 at 3.21 and 2 at 3.26 Å)", "Se3": "1 In at 2.65 Å, 2 Ti at 2.81 Å and 3 Ba (1 at 3.29 and 2 at 3.52 Å)", "Se4": "1 Ti at 2.47 Å and 4 Ba (2 at 3.28 and 2 at 3.33 Å)", "Se5": "1 In at 2.52 Å and 4 Ba (2 at 3.25 and 2 at 3.30 Å)"}, "shortest_distances_of_other_pairs_Å": {"In–Ti": 3.76}, "lowest_mixture_of_other_formulas": [{"formula": "Ba2In2Se5", "space_group": "Pbca", "share_of_atoms": 0.451, "formation_energy_eV_per_atom": -1.519, "structure_is_from": "the Materials Project"}, {"formula": "Ba2TiSe4", "space_group": "P2_1/m", "share_of_atoms": 0.412, "formation_energy_eV_per_atom": -1.971, "structure_is_from": "Alexandria"}, {"formula": "BaTi12Se16", "space_group": "P-1", "share_of_atoms": 0.126, "formation_energy_eV_per_atom": -1.453, "structure_is_by_analogy": true}, {"formula": "In", "share_of_atoms": 0.011}], "energy_above_that_mixture_meV_per_atom": 31}, "structure": {"cell": {"a": 4.195, "b": 18.437, "c": 13.104}, "sites": [["Ba", "4a", 0, 0.1204, 0], ["Ba", "4a", 0, 0.1379, 0.3834], ["In", "4a", 0, 0.4454, 0.2468], ["Ti", "4a", 0, 0.2149, 0.67], ["Se", "4a", 0, 0.0556, 0.6317], ["Se", "4a", 0, 0.2913, 0.0462], ["Se", "4a", 0, 0.3085, 0.3093], ["Se", "4a", 0, 0.3485, 0.6873], ["Se", "4a", 0, 0.4945, 0.9192]], "relaxed_in": "r²SCAN+rVV10", "before_relaxation": {"source": "a calculated one from the Alexandria database", "space_group": "Cmc2_1", "cell": {"a": 4.241, "b": 18.765, "c": 13.256}, "sites": [["Ba", "4a", 0, 0.1218, 0], ["Ba", "4a", 0, 0.1372, 0.3843], ["In", "4a", 0, 0.4433, 0.2463], ["Ti", "4a", 0, 0.2159, 0.6694], ["Se", "4a", 0, 0.0581, 0.6309], ["Se", "4a", 0, 0.2918, 0.0479], ["Se", "4a", 0, 0.3071, 0.3074], ["Se", "4a", 0, 0.3474, 0.6874], ["Se", "4a", 0, 0.496, 0.9187]]}}, "notes_on_the_results": {"notes": ["DFT reaches this structure both by itself and after a learned potential has taken the relaxation's first steps. No distortion of lower symmetry was looked for, except any that an order of spins or orbitals brings, so the crystal may be unstable against one.", "Through its 8 Se, Ba1 shares faces with 3 Ba, edges with 3 Ba, 2 In and 3 Ti, and corners with 4 Ba, 2 In and 3 Ti. Through its 8 Se, Ba2 shares faces with 3 Ba and 1 Ti, edges with 3 Ba and 2 Ti, and corners with 4 Ba, 5 In and 2 Ti. Through its 4 Se, In shares edges with 2 Ba and 2 Ti, and corners with 7 Ba and 2 In (In–Se–In 109°). Through its 6 Se, Ti shares a face with 1 Ba, edges with 5 Ba, 2 In and 2 Ti, and corners with 5 Ba.", "The magnetic order is undecided, since the lowest states are too close to rank with confidence.", "The band gap is indirect, from a point near k = (0.28, 0.95, 0.5) to Γ. The least direct gap lies at a point near k = (0.28, 0.92, 0.28). Here k is in the reciprocal axes of the conventional cell."], "on_the_method": {"known_error": "On compounds with a large volume per atom in our tests, it missed measured formation enthalpies by 0.06 eV per atom and volumes by 1.7% on average. Its competing phases and elements may have used any of our builds. Put on one zero, their energies agreed within 0.13 meV per atom in nine of ten, but about one magnetic run in fifty ended in another state."}}, "run_times": {"relaxation_and_ground_state": ["The learned potential PET-MAD, first guess at the structure, which DFT may not use (18 atoms): 20 s on 4 vCPUs (AMD EPYC).", "r²SCAN+rVV10 single point, 2 runs (18 atoms, 20 k-points, spin-polarised): 40 to 45 s each on 4 vCPUs (AMD EPYC).", "r²SCAN+rVV10 single point, 15 runs: from 7 s (18 atoms, 81 k-points, light settings) to 3.7 min (72 atoms, 32 k-points, spin-polarised, light settings) on 16 vCPUs (AMD EPYC), summing to 11 min.", "r²SCAN+rVV10 relaxation, 2 runs (18 atoms, spin-polarised): 18 s (20 k-points, 5 steps) and 71 s (81 k-points, 7 steps) on 16 vCPUs (AMD EPYC).", "r²SCAN+rVV10 single point with band energies, 2 runs (18 atoms, 80 k-points, spin-polarised): 60 s (bands at 35 k-points) and 72 s (bands at 89 k-points) on 16 vCPUs (AMD EPYC).", "Together these used 4.0 vCPU-hours."]}}